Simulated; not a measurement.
{"pair": "Sc–Bi", "atomic_numbers": [21, 83], "series": ["Short-range repulsion between Sc and another atom", "Short-range repulsion between Bi and another atom"], "about": "The energy of two neutral atoms as they're pushed together, over that of the separate atoms in the same method. It sets how an ion scatters and slows in plasma etching, sputtering and implantation. Each value is that of the lowest electronic state found with the nuclei at rest. A real collision can be too fast to stay in that state, and can eject electrons, and in a solid the neighbours change the last few eV.", "method": "All-electron calculations in PySCF, spin-unrestricted, with scalar relativity (spin-free X2C), Gaussian nuclei, density fitting and no spin–orbit coupling. The basis is Dyall's uncontracted all-electron triple-zeta one, to which we added even-tempered diffuse functions, and d and f functions in its gaps. It has no counterpoise correction. Of the functionals, r²SCAN is the main one, and only ωB97M-V has a term for dispersion.", "search": "At each distance r²SCAN searched the spins and the numbers of filled σ, π, δ and φ orbitals, in the like double-zeta basis, with real orbitals and the symmetry C2v. It moved one electron at a time, tried the neighbouring distances' configurations and orbitals, and tried opposite spins on the two atoms. The other methods ranked up to twelve of its configurations within 2 eV of its lowest, in that basis. Its own lowest few and each of theirs were then run in the triple-zeta basis, where each method gives its lowest. They all start from r²SCAN's orbitals, so they can miss a state that it puts higher or lacks, as where Hartree–Fock would part the two spins further, or slide into another of the same symmetry. No solution's stability was tested, so one may be a saddle point, and too high. For each free atom, up to eight within 2 eV were run in every method. A d-block atom was also run from every high-spin filling of its s and d orbitals, and of their hybrids. Under about 100 eV, Hartree–Fock then made a like search of its own for the pair, and gives the lower of its two results. MP2 and CCSD(T) weren't run on that search's states.", "correlated_methods": "CCSD(T) is unrestricted MP2 in the triple-zeta basis, plus the difference between CCSD(T) and MP2 in the double-zeta one, without its highest empty orbitals. For the pair it's the lowest over the configurations that are lowest in r²SCAN, ωB97M-V or MP2. A run with an amplitude over 0.6 has broken down, and isn't counted, for the pair or for an atom. CCSD(T) also needs the same Hartree–Fock determinant in both bases. So under 100 eV it isn't given where a jump in the difference between their MP2 correlation energies suggests otherwise, as at about 0.2% of points. MP2 and CCSD(T) correlate the outer 32 of the 104 electrons, and are given only at distances where a gap still lies between those and the rest. In MP2 tests of four heavy pairs that freeze shallow shells, that raised the repulsion by up to 4% at 20 to 110 eV, and by up to 16% at a few eV.", "formulas": "ZBL, Kr–C and Molière aren't calculations of this pair. They're the general screened Coulomb formulas that simulators of sputtering and implantation use, with the last two on Firsov's screening length, as in SDTrimSP's manual (Mutzke et al., report IPP 2019-02).", "numerical_checks": "A sample of 89 pairs was searched again, about twice as widely. Atoms with open d shells are the hardest to search, and there is one such atom in 39 of those pairs, and two in 14. Of the sample's 1845 distances, the second search was over 0.05 eV lower at 5 (at worst by 0.08 eV, for Mg–La at 2.2 Å, or 4% of its energy of 2.11 eV), and the first at 4 (at worst by 0.12 eV, for Br–Zr at 2 Å, or 7.1% of its energy of -1.67 eV). At 24 test geometries of 12 pairs, a much finer grid, exact integrals on the same density, and dropping fewer nearly dependent functions each moved r²SCAN's repulsion by at most 0.004 eV, and at most 0.7%.", "lab_check": "This sort of pair hasn't been checked against measurements, which we have only for pairs of noble gases. Pairs of noble gases missed our check against 26 curves of 14 pairs, which were fitted to the scattering of fast beams between 1954 and 1974, and mostly come from one review (Leonas, Sov. Phys. Usp. 15, 266 (1973)). At the middles of those curves, from 0.4 to 78 eV, r²SCAN's closest approach is off by a mean 5.4% (the mark was 5%, the signed mean is +3.7% and the worst 13%), CCSD(T)'s by 5.4% and the ZBL formula's by 9.7%. In its changes between pairs, of a mean 0.61 Å, r²SCAN is off by 21% (the mark was a third), with the right sign in 219 of the 222 over 0.1 Å.", "doubts": ["All the methods lack spin–orbit coupling, which is strong in Bi. In rough tests of six pairs with W, Pt, Pb or Bi (smeared r²SCAN without spin, in the double-zeta basis), it raised the repulsion by 8 to 48% at 2 to 5 eV, and moved it by up to 5% near 35 eV, and by at most 0.6% over 200 eV. So the last few eV are probably too low, and the free atom's spin needn't be the real one's."], "free_atoms_in_r²SCAN": {"Sc": {"spin": 1, "highest_filled_level_eV": -3.69}, "Bi": {"spin": 3, "highest_filled_level_eV": -5.56}}, "energies_eV": [{"distance_Å": 0.3, "r²SCAN": 9838.5, "LDA": 9814.8, "PBE0": 9833.4, "ωB97M-V": 9838.7, "Hartree–Fock": 9854.6, "ZBL": 10496.5, "Kr–C": 9633.9, "Molière": 10317.9}, {"distance_Å": 0.35, "r²SCAN": 6607.3, "LDA": 6586.9, "PBE0": 6603.2, "ωB97M-V": 6607.6, "Hartree–Fock": 6622.2, "ZBL": 7021.0, "Kr–C": 6409.7, "Molière": 7192.3}, {"distance_Å": 0.4, "r²SCAN": 4545.3, "LDA": 4529.1, "PBE0": 4542.3, "ωB97M-V": 4545.8, "Hartree–Fock": 4557.0, "ZBL": 4861.3, "Kr–C": 4405.2, "Molière": 5167.7}, {"distance_Å": 0.45, "r²SCAN": 3224.0, "LDA": 3210.2, "PBE0": 3221.6, "ωB97M-V": 3224.7, "Hartree–Fock": 3234.1, "MP2": 3225.8, "CCSD(T)": 3227.4, "ZBL": 3460.3, "Kr–C": 3107.9, "Molière": 3793.7}, {"distance_Å": 0.5, "r²SCAN": 2357.5, "LDA": 2345.3, "PBE0": 2355.7, "ωB97M-V": 2358.5, "Hartree–Fock": 2367.5, "MP2": 2359.7, "CCSD(T)": 2361.2, "ZBL": 2518.9, "Kr–C": 2240.9, "Molière": 2829.4}, {"distance_Å": 0.6, "r²SCAN": 1330.5, "LDA": 1320.6, "PBE0": 1329.3, "ωB97M-V": 1331.8, "Hartree–Fock": 1340.5, "MP2": 1333.0, "CCSD(T)": 1334.5, "ZBL": 1406.5, "Kr–C": 1227.2, "Molière": 1627.3}, {"distance_Å": 0.7, "r²SCAN": 776.3, "LDA": 768.5, "PBE0": 775.4, "ωB97M-V": 777.5, "Hartree–Fock": 784.9, "MP2": 778.2, "CCSD(T)": 779.5, "ZBL": 827.8, "Kr–C": 708.7, "Molière": 965.5}, {"distance_Å": 0.8, "r²SCAN": 475.1, "LDA": 469.0, "PBE0": 474.5, "ωB97M-V": 476.2, "Hartree–Fock": 482.5, "MP2": 476.4, "CCSD(T)": 477.6, "ZBL": 506.6, "Kr–C": 425.3, "Molière": 585.3}, {"distance_Å": 0.9, "r²SCAN": 304.0, "LDA": 298.9, "PBE0": 303.5, "ωB97M-V": 304.9, "Hartree–Fock": 310.7, "MP2": 304.7, "CCSD(T)": 305.9, "ZBL": 319.7, "Kr–C": 262.6, "Molière": 360.6}, {"distance_Å": 1.0, "r²SCAN": 201.1, "LDA": 196.8, "PBE0": 200.8, "ωB97M-V": 202.0, "Hartree–Fock": 207.6, "MP2": 201.6, "CCSD(T)": 202.8, "ZBL": 206.9, "Kr–C": 165.6, "Molière": 224.9}, {"distance_Å": 1.1, "r²SCAN": 136.0, "LDA": 132.1, "PBE0": 135.8, "ωB97M-V": 136.8, "Hartree–Fock": 142.2, "MP2": 136.4, "CCSD(T)": 137.6, "ZBL": 136.9, "Kr–C": 106.0, "Molière": 141.7}, {"distance_Å": 1.2, "r²SCAN": 92.89, "LDA": 89.4, "PBE0": 92.76, "ωB97M-V": 93.61, "Hartree–Fock": 98.89, "MP2": 93.3, "CCSD(T)": 94.37, "ZBL": 92.44, "Kr–C": 68.72, "Molière": 90.05}, {"distance_Å": 1.3, "r²SCAN": 63.58, "LDA": 60.61, "PBE0": 63.69, "ωB97M-V": 64.38, "Hartree–Fock": 69.17, "MP2": 64.08, "CCSD(T)": 65.06, "ZBL": 63.52, "Kr–C": 44.96, "Molière": 57.62}, {"distance_Å": 1.4, "r²SCAN": 42.99, "LDA": 40.41, "PBE0": 43.21, "ωB97M-V": 43.92, "Hartree–Fock": 48.22, "MP2": 43.53, "CCSD(T)": 44.38, "ZBL": 44.37, "Kr–C": 29.64, "Molière": 37.09}, {"distance_Å": 1.5, "r²SCAN": 29.07, "LDA": 26.78, "PBE0": 29.34, "ωB97M-V": 29.96, "Hartree–Fock": 33.9, "MP2": 29.06, "CCSD(T)": 30.14, "ZBL": 31.46, "Kr–C": 19.66, "Molière": 23.99}, {"distance_Å": 1.6, "r²SCAN": 19.66, "LDA": 17.24, "PBE0": 19.87, "ωB97M-V": 20.18, "Hartree–Fock": 24.09, "MP2": 20.24, "CCSD(T)": 20.84, "ZBL": 22.61, "Kr–C": 13.11, "Molière": 15.59}, {"distance_Å": 1.8, "r²SCAN": 8.12, "LDA": 6.093, "PBE0": 8.291, "ωB97M-V": 8.677, "Hartree–Fock": 11.95, "MP2": 8.201, "CCSD(T)": 8.687, "ZBL": 12.11, "Kr–C": 5.9, "Molière": 6.659}, {"distance_Å": 2.0, "r²SCAN": 2.224, "LDA": 0.434, "PBE0": 2.401, "ωB97M-V": 2.818, "Hartree–Fock": 5.983, "MP2": 1.991, "CCSD(T)": 2.712, "ZBL": 6.74, "Kr–C": 2.691, "Molière": 2.879}, {"distance_Å": 2.2, "r²SCAN": -0.585, "LDA": -2.186, "PBE0": -0.366, "ωB97M-V": 0.105, "Hartree–Fock": 2.852, "MP2": -0.725, "CCSD(T)": -0.106, "ZBL": 3.869, "Kr–C": 1.24, "Molière": 1.258}, {"distance_Å": 2.4, "r²SCAN": -1.657, "LDA": -3.144, "PBE0": -1.401, "ωB97M-V": -0.861, "Hartree–Fock": 1.245, "MP2": -1.719, "CCSD(T)": -1.202, "ZBL": 2.273, "Kr–C": 0.576, "Molière": 0.554}], "closest_approach": {"about": "The turning point of a head-on collision with that energy in the centre-of-mass frame, by interpolating each method's energies.", "values": [{"energy_eV": 1, "distance_Å": {"r²SCAN": 2.067, "LDA": 1.971, "PBE0": 2.08, "ωB97M-V": 2.111, "MP2": 2.054, "CCSD(T)": 2.1, "ZBL": 2.722, "Kr–C": 2.256, "Molière": 2.256}, "formulas'_errors_in_%_of_r²SCAN's_distance": {"ZBL": 31.7, "Kr–C": 9.1, "Molière": 9.1}, "of_the_methods_but_Hartree–Fock": {"spread_in_%_of_r²SCAN's_distance": 6.7, "against_ZBL": "all stop the atoms closer together"}}, {"energy_eV": 3, "distance_Å": {"r²SCAN": 1.964, "LDA": 1.891, "PBE0": 1.971, "ωB97M-V": 1.991, "Hartree–Fock": 2.187, "MP2": 1.954, "CCSD(T)": 1.986, "ZBL": 2.295, "Kr–C": 1.972, "Molière": 1.99}, "formulas'_errors_in_%_of_r²SCAN's_distance": {"ZBL": 16.9, "Kr–C": 0.4, "Molière": 1.4}, "of_the_methods_but_Hartree–Fock": {"spread_in_%_of_r²SCAN's_distance": 5.1, "against_ZBL": "all stop the atoms closer together"}}, {"energy_eV": 10, "distance_Å": {"r²SCAN": 1.757, "LDA": 1.713, "PBE0": 1.761, "ωB97M-V": 1.769, "Hartree–Fock": 1.852, "MP2": 1.761, "CCSD(T)": 1.77, "ZBL": 1.864, "Kr–C": 1.667, "Molière": 1.704}, "formulas'_errors_in_%_of_r²SCAN's_distance": {"ZBL": 6.1, "Kr–C": -5.1, "Molière": -3.0}, "of_the_methods_but_Hartree–Fock": {"spread_in_%_of_r²SCAN's_distance": 3.3, "against_ZBL": "all stop the atoms closer together"}}, {"energy_eV": 30, "distance_Å": {"r²SCAN": 1.492, "LDA": 1.473, "PBE0": 1.494, "ωB97M-V": 1.5, "Hartree–Fock": 1.536, "MP2": 1.492, "CCSD(T)": 1.501, "ZBL": 1.514, "Kr–C": 1.397, "Molière": 1.449}, "formulas'_errors_in_%_of_r²SCAN's_distance": {"ZBL": 1.5, "Kr–C": -6.4, "Molière": -2.9}, "of_the_methods_but_Hartree–Fock": {"spread_in_%_of_r²SCAN's_distance": 1.9, "against_ZBL": "all stop the atoms closer together"}}, {"energy_eV": 100, "distance_Å": {"r²SCAN": 1.181, "LDA": 1.171, "PBE0": 1.18, "ωB97M-V": 1.182, "Hartree–Fock": 1.197, "MP2": 1.182, "CCSD(T)": 1.185, "ZBL": 1.18, "Kr–C": 1.113, "Molière": 1.177}, "formulas'_errors_in_%_of_r²SCAN's_distance": {"ZBL": -0.1, "Kr–C": -5.7, "Molière": -0.3}, "of_the_methods_but_Hartree–Fock": {"spread_in_%_of_r²SCAN's_distance": 1.1, "against_ZBL": "they disagree on the sign"}}, {"energy_eV": 300, "distance_Å": {"r²SCAN": 0.903, "LDA": 0.899, "PBE0": 0.903, "ωB97M-V": 0.904, "Hartree–Fock": 0.908, "MP2": 0.904, "CCSD(T)": 0.905, "ZBL": 0.914, "Kr–C": 0.872, "Molière": 0.939}, "formulas'_errors_in_%_of_r²SCAN's_distance": {"ZBL": 1.2, "Kr–C": -3.5, "Molière": 3.9}, "of_the_methods_but_Hartree–Fock": {"spread_in_%_of_r²SCAN's_distance": 0.6, "against_ZBL": "all stop the atoms closer together"}}, {"energy_eV": 1000, "distance_Å": {"r²SCAN": 0.652, "LDA": 0.65, "PBE0": 0.652, "ωB97M-V": 0.652, "Hartree–Fock": 0.654, "MP2": 0.652, "CCSD(T)": 0.653, "ZBL": 0.663, "Kr–C": 0.636, "Molière": 0.693}, "formulas'_errors_in_%_of_r²SCAN's_distance": {"ZBL": 1.7, "Kr–C": -2.4, "Molière": 6.3}, "of_the_methods_but_Hartree–Fock": {"spread_in_%_of_r²SCAN's_distance": 0.4, "against_ZBL": "all stop the atoms closer together"}}, {"energy_eV": 3000, "distance_Å": {"r²SCAN": 0.4612, "LDA": 0.4605, "PBE0": 0.461, "ωB97M-V": 0.4612, "Hartree–Fock": 0.4617, "MP2": 0.4613, "CCSD(T)": 0.4614, "ZBL": 0.4721, "Kr–C": 0.4553, "Molière": 0.4898}, "formulas'_errors_in_%_of_r²SCAN's_distance": {"ZBL": 2.4, "Kr–C": -1.3, "Molière": 6.2}, "of_the_methods_but_Hartree–Fock": {"spread_in_%_of_r²SCAN's_distance": 0.2, "against_ZBL": "all stop the atoms closer together"}}]}, "momentum_transfer_cross_section": {"about": "The classical scattering integral of 1 − cos θ over the impact area, at that energy in the centre-of-mass frame, by our own quadrature. A calculated curve counts only where it's positive, so the pair's attraction is left out. The nuclear stopping is the energy that the moving atom loses to one at rest, integrated over the impact area, and so is that area times half its loss in a head-on collision. It's for the elements' mean masses, and leaves out electronic stopping.", "values": [{"energy_eV": 100, "area_Å²": {"r²SCAN": 5.14, "LDA": 5.05, "PBE0": 5.14, "ωB97M-V": 5.16, "MP2": 5.16, "CCSD(T)": 5.18, "ZBL": 5.07, "Kr–C": 4.47, "Molière": 4.93}, "formulas'_errors_in_%_of_r²SCAN's_area": {"ZBL": -1.2, "Kr–C": -12.9, "Molière": -4.0}, "nuclear_stopping": {"Sc on Bi": {"energy_in_the_laboratory_eV": 122, "eV_Å²": {"r²SCAN": 182.0, "ZBL": 180.0}}, "Bi on Sc": {"energy_in_the_laboratory_eV": 565, "eV_Å²": {"r²SCAN": 845.0, "ZBL": 835.0}}}}, {"energy_eV": 300, "area_Å²": {"r²SCAN": 3.11, "LDA": 3.08, "PBE0": 3.11, "ωB97M-V": 3.11, "MP2": 3.11, "CCSD(T)": 3.12, "ZBL": 3.12, "Kr–C": 2.83, "Molière": 3.23}, "formulas'_errors_in_%_of_r²SCAN's_area": {"ZBL": 0.3, "Kr–C": -9.1, "Molière": 3.9}, "nuclear_stopping": {"Sc on Bi": {"energy_in_the_laboratory_eV": 365, "eV_Å²": {"r²SCAN": 330.0, "ZBL": 331.0}}, "Bi on Sc": {"energy_in_the_laboratory_eV": 1695, "eV_Å²": {"r²SCAN": 1530.0, "ZBL": 1540.0}}}}, {"energy_eV": 1000, "area_Å²": {"r²SCAN": 1.65, "LDA": 1.64, "PBE0": 1.65, "ωB97M-V": 1.65, "MP2": 1.65, "CCSD(T)": 1.65, "ZBL": 1.7, "Kr–C": 1.56, "Molière": 1.85}, "formulas'_errors_in_%_of_r²SCAN's_area": {"ZBL": 3.2, "Kr–C": -5.2, "Molière": 12.0}, "nuclear_stopping": {"Sc on Bi": {"energy_in_the_laboratory_eV": 1215, "eV_Å²": {"r²SCAN": 584.0, "ZBL": 602.0}}, "Bi on Sc": {"energy_in_the_laboratory_eV": 5649, "eV_Å²": {"r²SCAN": 2710.0, "ZBL": 2800.0}}}}, {"energy_eV": 3000, "area_Å²": {"r²SCAN": 0.863, "LDA": 0.86, "PBE0": 0.863, "ωB97M-V": 0.864, "MP2": 0.864, "CCSD(T)": 0.864, "ZBL": 0.898, "Kr–C": 0.832, "Molière": 0.981}, "formulas'_errors_in_%_of_r²SCAN's_area": {"ZBL": 4.0, "Kr–C": -3.6, "Molière": 13.6}, "nuclear_stopping": {"Sc on Bi": {"energy_in_the_laboratory_eV": 3645, "eV_Å²": {"r²SCAN": 917.0, "ZBL": 954.0}}, "Bi on Sc": {"energy_in_the_laboratory_eV": 16946, "eV_Å²": {"r²SCAN": 4260.0, "ZBL": 4430.0}}}}]}, "electronic_states": {"about": "In r²SCAN. The screening is the energy as a share of the bare nuclei's repulsion. The spin is the excess of electrons with one spin over those with the other, or 2S. Where S² is well over S(S + 1), the determinant mixes several spin states, and its spin needn't be the true ground state's. Other methods' spins are given where their lowest configuration's differs. A dipole is positive if the second atom's end is. The next configuration's energy is over the lowest's, and is given only where one that was run lies within 1 eV. It has to differ in its numbers of σ, π, δ or φ electrons, or of doubly filled orbitals.", "values": [{"distance_Å": 0.3, "screening": 0.118, "electrons": "36 σ, 44 π, 20 δ, 4 φ", "spin": 0, "S²": 0.0, "highest_filled_level_eV": -5.12, "dipole_D": 2.9, "starts_tried": 4}, {"distance_Å": 0.35, "screening": 0.0921, "electrons": "36 σ, 44 π, 20 δ, 4 φ", "spin": 0, "S²": 0.0, "highest_filled_level_eV": -5.31, "dipole_D": 2.73, "starts_tried": 5}, {"distance_Å": 0.4, "screening": 0.0724, "electrons": "36 σ, 44 π, 20 δ, 4 φ", "spin": 0, "S²": 0.0, "highest_filled_level_eV": -3.7, "dipole_D": -0.83, "starts_tried": 7}, {"distance_Å": 0.45, "screening": 0.0578, "electrons": "36 σ, 44 π, 20 δ, 4 φ", "spin": 0, "S²": 0.0, "highest_filled_level_eV": -3.82, "dipole_D": -1.77, "next_configuration_eV": 0.77, "starts_tried": 9}, {"distance_Å": 0.5, "screening": 0.047, "electrons": "36 σ, 44 π, 20 δ, 4 φ", "spin": 0, "S²": 0.0, "highest_filled_level_eV": -3.85, "dipole_D": -2.39, "next_configuration_eV": 0.36, "starts_tried": 10}, {"distance_Å": 0.6, "screening": 0.0318, "electrons": "38 σ, 42 π, 20 δ, 4 φ", "spin": 2, "S²": 2.02, "highest_filled_level_eV": -4.05, "dipole_D": -4.04, "starts_tried": 17}, {"distance_Å": 0.7, "screening": 0.0217, "electrons": "38 σ, 42 π, 20 δ, 4 φ", "spin": 2, "S²": 2.02, "highest_filled_level_eV": -3.35, "dipole_D": -2.19, "starts_tried": 24}, {"distance_Å": 0.8, "screening": 0.0151, "electrons": "38 σ, 43 π, 19 δ, 4 φ", "spin": 2, "S²": 2.01, "highest_filled_level_eV": -3.55, "dipole_D": -2.09, "next_configuration_eV": 0.78, "starts_tried": 20}, {"distance_Å": 0.9, "screening": 0.0109, "electrons": "38 σ, 44 π, 18 δ, 4 φ", "spin": 2, "S²": 2.0, "highest_filled_level_eV": -4.59, "dipole_D": -3.38, "next_configuration_eV": 0.65, "starts_tried": 21}, {"distance_Å": 1.0, "screening": 0.00801, "electrons": "38 σ, 44 π, 18 δ, 4 φ", "spin": 2, "S²": 2.0, "highest_filled_level_eV": -4.63, "dipole_D": -4.3, "next_configuration_eV": 0.92, "starts_tried": 20}, {"distance_Å": 1.1, "screening": 0.00596, "electrons": "38 σ, 44 π, 18 δ, 4 φ", "spin": 2, "S²": 2.01, "highest_filled_level_eV": -4.51, "dipole_D": -5.08, "next_configuration_eV": 0.88, "starts_tried": 19}, {"distance_Å": 1.2, "screening": 0.00444, "electrons": "38 σ, 44 π, 18 δ, 4 φ", "spin": 2, "S²": 2.01, "highest_filled_level_eV": -3.63, "dipole_D": -5.3, "next_configuration_eV": 0.81, "starts_tried": 18}, {"distance_Å": 1.3, "screening": 0.00329, "electrons": "39 σ, 44 π, 17 δ, 4 φ", "spin": 2, "S²": 2.01, "highest_filled_level_eV": -3.99, "dipole_D": -2.15, "next_configuration_eV": 0.18, "starts_tried": 19}, {"distance_Å": 1.4, "screening": 0.0024, "electrons": "39 σ, 44 π, 17 δ, 4 φ", "spin": 2, "S²": 2.01, "highest_filled_level_eV": -3.97, "dipole_D": -2.33, "starts_tried": 18}, {"distance_Å": 1.5, "screening": 0.00174, "electrons": "39 σ, 44 π, 17 δ, 4 φ", "spin": 2, "S²": 2.01, "highest_filled_level_eV": -3.64, "dipole_D": -2.17, "spin_in_other_methods": {"LDA": 0, "MP2": 0, "CCSD(T)": 0}, "next_configuration_eV": 0.63, "starts_tried": 17}, {"distance_Å": 1.6, "screening": 0.00125, "electrons": "39 σ, 44 π, 17 δ, 4 φ", "spin": 2, "S²": 2.01, "highest_filled_level_eV": -3.3, "dipole_D": -1.88, "spin_in_other_methods": {"LDA": 0, "PBE0": 0, "ωB97M-V": 0}, "next_configuration_eV": 0.19, "starts_tried": 20}, {"distance_Å": 1.8, "screening": 0.000582, "electrons": "40 σ, 44 π, 16 δ, 4 φ", "spin": 0, "S²": 0.61, "highest_filled_level_eV": -4.21, "dipole_D": -2.18, "spin_in_other_methods": {"Hartree–Fock": 2}, "next_configuration_eV": 0.08, "starts_tried": 17}, {"distance_Å": 2.0, "screening": 0.000177, "electrons": "40 σ, 44 π, 16 δ, 4 φ", "spin": 0, "S²": 0.08, "highest_filled_level_eV": -4.27, "dipole_D": -3.65, "spin_in_other_methods": {"Hartree–Fock": 2}, "next_configuration_eV": 0.34, "starts_tried": 16}, {"distance_Å": 2.2, "screening": -5.13e-05, "electrons": "40 σ, 44 π, 16 δ, 4 φ", "spin": 0, "S²": 0.0, "highest_filled_level_eV": -4.51, "dipole_D": -4.9, "next_configuration_eV": 0.62, "starts_tried": 15}, {"distance_Å": 2.4, "screening": -0.000158, "electrons": "40 σ, 44 π, 16 δ, 4 φ", "spin": 0, "S²": 0.0, "highest_filled_level_eV": -4.33, "dipole_D": -5.63, "next_configuration_eV": 0.46, "starts_tried": 16}]}, "convergence_with_the_basis": [{"distance_Å": 0.45, "r²SCAN_eV": {"double_zeta": 3269.0, "triple_zeta": 3224.0, "quadruple_zeta": 3220.3}, "triple_over_quadruple_in_%": 0.1}, {"distance_Å": 0.9, "r²SCAN_eV": {"double_zeta": 313.6, "triple_zeta": 304.0, "quadruple_zeta": 302.8}, "triple_over_quadruple_in_%": 0.4}, {"distance_Å": 1.5, "r²SCAN_eV": {"double_zeta": 29.88, "triple_zeta": 29.07, "quadruple_zeta": 28.92}, "triple_over_quadruple_in_%": 0.5}, {"distance_Å": 2.0, "r²SCAN_eV": {"double_zeta": 2.26, "triple_zeta": 2.224, "quadruple_zeta": 2.204}, "triple_over_quadruple_in_%": 0.9}], "against_VASP": {"about": "How close VASP's PAW files can come. These are other runs than those above: r²SCAN without spin and with Fermi smearing of 0.3 eV, for the pair and its atoms, so that both codes treat spin and occupations alike. The values are free energies. VASP had its PBE-made files, a cubic box of 11 Å and the stated cutoff. Its error is against PySCF with all electrons, and includes those of its frozen cores, its overlapping spheres, its cutoff and its box, and that of PySCF's basis. The box's reached 3.5% in tests with Cs, at 3 eV. VASP's error is given as a percentage only where the all-electron repulsion is over 3 eV. A null is a run that didn't converge or finish, as VASP's may not where its spheres overlap far.", "values": [{"distance_Å": 1.0, "all_electrons_eV": 200.7, "VASP_eV": {"Sc and Bi at 400 eV": 10.79, "Sc_sv and Bi_d at 400 eV": 155.8, "Sc_sv_GW and Bi_sv_GW at 900 eV": 227.3}, "error_in_%": {"Sc and Bi at 400 eV": -94.6, "Sc_sv and Bi_d at 400 eV": -22.4, "Sc_sv_GW and Bi_sv_GW at 900 eV": 13.2}}, {"distance_Å": 1.1, "all_electrons_eV": 135.7, "VASP_eV": {"Sc and Bi at 400 eV": 10.58, "Sc_sv and Bi_d at 400 eV": 104.1, "Sc_sv_GW and Bi_sv_GW at 900 eV": 148.2}, "error_in_%": {"Sc and Bi at 400 eV": -92.2, "Sc_sv and Bi_d at 400 eV": -23.3, "Sc_sv_GW and Bi_sv_GW at 900 eV": 9.2}}, {"distance_Å": 1.2, "all_electrons_eV": 92.5, "VASP_eV": {"Sc and Bi at 400 eV": 11.15, "Sc_sv and Bi_d at 400 eV": 71.25, "Sc_sv_GW and Bi_sv_GW at 900 eV": 98.16}, "error_in_%": {"Sc and Bi at 400 eV": -87.9, "Sc_sv and Bi_d at 400 eV": -23.0, "Sc_sv_GW and Bi_sv_GW at 900 eV": 6.1}}, {"distance_Å": 1.3, "all_electrons_eV": 62.98, "VASP_eV": {"Sc and Bi at 400 eV": 11.44, "Sc_sv and Bi_d at 400 eV": 49.77, "Sc_sv_GW and Bi_sv_GW at 900 eV": 65.5}, "error_in_%": {"Sc and Bi at 400 eV": -81.8, "Sc_sv and Bi_d at 400 eV": -21.0, "Sc_sv_GW and Bi_sv_GW at 900 eV": 4.0}}, {"distance_Å": 1.4, "all_electrons_eV": 42.56, "VASP_eV": {"Sc and Bi at 400 eV": 11.05, "Sc_sv and Bi_d at 400 eV": 35.1, "Sc_sv_GW and Bi_sv_GW at 900 eV": 43.53}, "error_in_%": {"Sc and Bi at 400 eV": -74.0, "Sc_sv and Bi_d at 400 eV": -17.5, "Sc_sv_GW and Bi_sv_GW at 900 eV": 2.3}}, {"distance_Å": 1.5, "all_electrons_eV": 28.48, "VASP_eV": {"Sc and Bi at 400 eV": 10.0, "Sc_sv and Bi_d at 400 eV": 24.77, "Sc_sv_GW and Bi_sv_GW at 900 eV": 28.75}, "error_in_%": {"Sc and Bi at 400 eV": -64.9, "Sc_sv and Bi_d at 400 eV": -13.0, "Sc_sv_GW and Bi_sv_GW at 900 eV": 1.0}}, {"distance_Å": 1.6, "all_electrons_eV": 18.81, "VASP_eV": {"Sc and Bi at 400 eV": 8.525, "Sc_sv and Bi_d at 400 eV": 17.34, "Sc_sv_GW and Bi_sv_GW at 900 eV": 18.87}, "error_in_%": {"Sc and Bi at 400 eV": -54.7, "Sc_sv and Bi_d at 400 eV": -7.8, "Sc_sv_GW and Bi_sv_GW at 900 eV": 0.4}}, {"distance_Å": 1.8, "all_electrons_eV": 7.24, "VASP_eV": {"Sc and Bi at 400 eV": 4.689, "Sc_sv and Bi_d at 400 eV": 7.333, "Sc_sv_GW and Bi_sv_GW at 900 eV": 7.288}, "error_in_%": {"Sc and Bi at 400 eV": -35.2, "Sc_sv and Bi_d at 400 eV": 1.3, "Sc_sv_GW and Bi_sv_GW at 900 eV": 0.7}}, {"distance_Å": 2.0, "all_electrons_eV": 1.38, "VASP_eV": {"Sc and Bi at 400 eV": 0.743, "Sc_sv and Bi_d at 400 eV": 1.544, "Sc_sv_GW and Bi_sv_GW at 900 eV": 1.43}}, {"distance_Å": 2.2, "all_electrons_eV": -1.412, "VASP_eV": {"Sc and Bi at 400 eV": -1.631, "Sc_sv and Bi_d at 400 eV": -1.31, "Sc_sv_GW and Bi_sv_GW at 900 eV": -1.363}}]}, "run_times": ["a free atom's levels in PySCF, in r²SCAN and then Hartree–Fock, to choose its frozen core, 2 runs (1 atoms): 11 to 15 s each on 16 vCPUs (AMD EPYC, Intel Xeon).", "all-electron runs of a free atom in PySCF: a search of its configurations in r²SCAN, and then LDA, PBE0, ωB97M-V, Hartree–Fock, MP2 and CCSD(T), 2 runs (1 atoms): 42 to 87 s each on 16 vCPUs (AMD EPYC).", "all-electron runs of the pair at each distance in PySCF: a search of its configurations in r²SCAN, and then LDA, PBE0, ωB97M-V, Hartree–Fock, MP2 and CCSD(T) (2 atoms): 9,887 s on 32 vCPUs (Intel Xeon).", "a search of the pair's configurations, in all-electron Hartree–Fock in PySCF (2 atoms): 6,543 s on 32 vCPUs (AMD EPYC).", "all-electron runs of a free atom in PySCF, from each high-spin filling of its s and d orbitals: r²SCAN, LDA, PBE0, ωB97M-V, Hartree–Fock, MP2 and CCSD(T) (1 atoms): 57 s on 16 vCPUs (AMD EPYC).", "all-electron r²SCAN single points without spin in PySCF, of the pair and its atoms (2 atoms): 355 s on 16 vCPUs (AMD EPYC)."]}